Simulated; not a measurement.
{"formula": "Na2CaPuF8", "space_group": "I-4m2", "property": "refractive index and optical absorption", "method": {"name": "r²SCAN by independent particles, moved to HSE06's gap, without excitons, local fields, phonons or spin–orbit coupling", "program": "dft", "known_error": "We have no test on magnets, and in our tests on 54 other crystals with direct gaps over 1.2 eV, it missed the refractive index measured below the gap by 3% on average."}, "notes": ["Spin–orbit coupling, which is left out, splits a partly filled f shell, and may change the gap and this spectrum markedly.", "The onsets share the error of HSE06's gap. We have no test on such magnets, and in our tests on four magnetic dioxides of actinides HSE06 missed the measured gap by 0.3 eV on average.", "Coordinates of k are in the reciprocal axes of the conventional cell.", "The remaining notes are on the crystal's structure and ground state.", "A partly filled 5f shell has several states in r²SCAN, and a calculation can end in one that is up to 0.1 eV per atom above the lowest, with another gap and another ranking of the magnetic orders.", "r²SCAN puts the filled 5f levels of plutonium too high and the empty ones too low, so the real gap may be much wider than r²SCAN's, as it was by 1.5 to 2 eV in our tests of three dioxides.", "r²SCAN can choose the wrong magnetic order, or give one to a crystal that really has none."], "caution": "Some of these results are doubtful; see the notes after them.", "values": {"refractive_index_at_long_wavelengths": 1.5, "electronic_permittivity": 2.25, "refractive_index_at_589_nm": 1.51, "refractive_index_at_589_nm_by_polarisation": {"across c": 1.51, "along c": 1.52}, "birefringence_at_long_wavelengths": 0.011, "birefringence_at_589_nm": 0.012, "abbe_number": 67, "onset_of_direct_absorption_at_1_per_μm_eV": 6.02, "onset_above_band_gap_eV": 2.11, "onset_of_direct_absorption_at_10_per_μm_eV": 6.27, "direct_absorption_at_589_nm_per_μm": 0, "efficiency_of_an_ideal_solar_cell_0.5_μm_thick_by_direct_absorption_percent": 0.0}, "structure": {"cell": {"a": 5.431, "c": 10.885}, "sites": [["Na", "2a", 0, 0, 0], ["Na", "2c", 0, 0.5, 0.25], ["Ca", "2b", 0, 0, 0.5], ["Pu", "2d", 0, 0.5, 0.75], ["F", "16j", 0.2349, 0.2578, 0.6279]], "relaxed_in": "r²SCAN", "starting_structure": "a calculated one from the Open Quantum Materials Database"}, "ground_state": {"method": "r²SCAN", "program": "dft", "energy_above_hull_meV_per_atom": 0, "magnetic_order": "ferromagnetic", "kind_of_order_is_decided_in_this_method": false}, "notes_on_the_results": {"notes": ["Every transition is moved up by 2.15 eV, which makes the least direct gap 3.94 eV, as in HSE06. The band gap in HSE06 is 3.91 eV, and without phonons nothing is absorbed between the two.", "The transition across r²SCAN's least direct gap, at a point near k = (0.43, 0.23, 0), is forbidden or nearly so: its Kane energy 2|p|²/m is under 0.01 eV. No transition at that point up to 3.0 eV higher has a mean Kane energy of 1 eV.", "Direct absorption that is under 1 per μm, but can still matter in a thick piece, begins at the least direct gap of 3.94 eV.", "Some polarisation reaches 1 per μm at 5.99 eV, and at 6.09 eV all of them do, a spread of 0.10 eV. By axis, it is first reached at 6.03 eV across c and 5.99 eV along c.", "Up to 11 eV, the mean ε₂, smoothed by 0.1 eV, has peaks of 0.61 at 7.2 eV and 1.5 at 9.1 eV.", "The shift exceeds the gap that it corrects, so the strength of the absorption near the edge is uncertain. Where that absorption is strong, the index is uncertain too, even at long wavelengths. In a magnet one shift for all transitions is crude, and those within an ion's own shell, which colour many such crystals, are missing. Its magnetic order, with its orbitals, has less symmetry than the given structure, and so adds to any difference between polarisations. Domains, or warmth, would average that part out. With Pu, spin–orbit coupling could lower the edge by anything from almost nothing to about 1.2 eV, and no value from this spectrum is corrected for that. If p, d or f levels of Pu form a band edge, spin–orbit coupling mixes them, which can brighten a weak or forbidden transition, though not one that parity forbids, and can shrink the spread between polarisations. r²SCAN misplaces the f levels of Pu, so the transitions from or to them are unreliable.", "The remaining notes are on the crystal's structure and ground state.", "The ground state's moments on plutonium are the spins alone, without the orbital moments that spin–orbit coupling brings. The real moments on plutonium, and their order, may be quite different, or they may vanish.", "The magnetic order is undecided, since the lowest states are too close to rank with confidence.", "The gap depends on the order: in r²SCAN and on the same k-points, another state, with opposed spins and no net moment, has a gap that is 0.06 eV wider.", "A distortion to a lower symmetry strains the crystal by up to 0.3% and shifts atoms by up to 0.02 Å, which is averaged out in the structure that is given."]}, "run_times": {"this_property": ["HSE06 single point with band energies, 2 runs (12 atoms, 45 k-points, bands at 7 k-points, spin-polarised): 2.0 to 4.0 min each on 16 vCPUs.", "PBEsol+U single point, 2 runs (12 atoms, 16 k-points, spin-polarised): 14 to 15 s each on 4 vCPUs (Intel Xeon).", "PBEsol+U search for the lowest filling of the orbitals (12 atoms, 16 k-points, spin-polarised, light settings): 72 s on 4 vCPUs (Intel Xeon).", "r²SCAN single point with independent-particle optics, 2 runs (12 atoms, 245 k-points, spin-polarised): 3.6 min (1 k-point for the optics, 35 empty bands) and 21 min (53 empty bands, k·p interpolation between the k-points) on 4 vCPUs (Intel Xeon).", "Together these used 3.3 vCPU-hours."]}}